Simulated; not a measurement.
{"formula": "PrRu4P12", "space_group": "Im-3", "property": "the elastic constants, and the bulk, shear and Young's moduli", "method": {"name": "small strains, starting from the crystal as relaxed in PBEsol", "program": "our DFT code", "run_in": "PBEsol", "as_run": ["Our DFT code strained the relaxed crystal, in PBEsol."], "in_general": "The cell is strained slightly along each independent direction, its atoms are relaxed, and the elastic constants are read from the stresses, in the ground state's own method and magnetic order. The moduli are Hill's means for a dense polycrystal at 0 K. They say how a perfect crystal gives at first, and nothing of when it yields or breaks. Our DFT code, VASP or ABINIT gives the forces and stresses, and our own scripts fit the constants to them. Outside our DFT code they also relax the atoms, and they correct VASP's stress for its cutoff.", "caveats": ["Our PAW files hold the 4f electrons of Pr in the core, as those of a trivalent ion, so its 4f moments and levels are left out unless a method treats that shell by name."]}, "notes": ["Our DFT code strained the relaxed crystal, in PBEsol."], "structure": {"cell": {"a": 8.026}, "sites": [["Pr", "2a", 0, 0, 0], ["Ru", "8c", 0.25, 0.25, 0.25], ["P", "24g", 0, 0.1448, 0.3575]], "relaxed_in": "PBEsol", "starting_structure": "a calculated one from the Materials Project"}, "values": {"bulk_modulus_in_GPa": 180, "shear_modulus_in_GPa": 105, "Young's_modulus_in_GPa": 264}, "notes_on_the_results": {"notes": ["Elastic constants in GPa (atoms relaxed under strains of about 2%): C₁₁ = 318, C₁₂ = 111, C₄₄ = 106.", "A polycrystal, by Hill's mean: bulk modulus 180 GPa, shear modulus 105 GPa, Young's modulus 264 GPa, Poisson's ratio 0.25."]}, "run_times": {"this_calculation": ["Our DFT code, PBEsol relaxation in a fixed cell for the elastic constants, 2 runs (17 atoms, 10×10×10 k-mesh): 53 s (4 steps) and 74 s (5 steps) on 16 vCPUs (AMD EPYC)."]}}